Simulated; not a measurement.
{"formula": "SbAs3", "space_group": "R3m", "property": "Bader charges", "method": {"name": "r²SCAN+rVV10, with Bader's analysis of the density", "program": "our DFT code", "known_error": "In our tests on over 100 crystals, our DFT code's and VASP's mean charges of an element differed by 0.01 e in the median, and by about 0.3 e at most, in perchlorates, where our DFT code's match a calculation with all the electrons."}, "notes": ["Sites are numbered by element in the order of the structure's list, and are given only where an element's atoms differ by 0.05 e or more.", "A Bader charge is not an oxidation state: in a salt it's usually smaller, and in an alloy it also counts how the atoms share the space.", "Our own script averages the atoms' charges, and gives any maximum of the density on a bond between two like atoms of a non-metal or metalloid to those atoms.", "Electrons between the atoms, as in an electride, count as an atom's unless the density has a maximum there.", "The values leave out spin–orbit coupling."], "caution": "The crystal's structure or ground state is in some doubt; see the notes after the results.", "values": {"mean_charges_e": {"Sb": 0.42, "As": -0.14}, "charges_of_unlike_sites_e": {"As1": -0.1, "As2": 0.02, "As3": -0.34}, "mean_basin_volumes_Å3": {"Sb": 25.7, "As": 23.2}}, "structure": {"cell": {"a": 3.912, "c": 21.592}, "sites": [["Sb", "3a", 0, 0, 0], ["As", "3a", 0, 0, 0.2248], ["As", "3a", 0, 0, 0.5017], ["As", "3a", 0, 0, 0.7332]], "relaxed_in": "r²SCAN+rVV10", "starting_structure": "a guess, made by putting other elements into another crystal's structure, and relaxing or resizing it with learned potentials"}, "ground_state": {"method": "r²SCAN+rVV10", "program": "our DFT code", "energy_above_hull_meV_per_atom": 24, "magnetic_order": "none"}, "notes_on_the_results": {"notes": ["The remaining notes are on the crystal's structure and ground state.", "Another structure of this formula, one from Alexandria in space group R-3m, lies 8 meV per atom below the crystal."]}, "run_times": {"this_property": ["Our DFT code, r²SCAN+rVV10 single point with Bader charges (4 atoms, 2,704 k-points): 54 s on 4 vCPUs (Intel Xeon)."]}}